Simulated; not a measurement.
{"what": "The passage of one Rh atom through monolayer 1H-WS₂ with two neighbouring S vacancies in the upper face.", "series": ["Metals through monolayer 1H-WS₂ with two neighbouring S vacancies in the upper face (the metal changes)", "Rh through openings in monolayer 1H-WS₂ (the opening changes)"], "method": "Plane-wave PAW DFT in our DFT code, with a smooth cutoff about 450 eV, Gaussian smearing of 0.01 eV, a dipole correction and a search for lower electronic states at each minimum and top. Structures, and every value that names no other method, are from r²SCAN+rVV10 on Γ alone, at its own lattice constant. The values of HSE06+rVV10, rev-vdW-DF2, RPBE are single points at those structures, and not their own minima or saddles. HSE06's rVV10 has our DFT code's own fitted damping. RPBE has no dispersion. Each value under energies includes the change that r²SCAN+rVV10 gave on a Γ-centred 3×3 k-mesh. The periodic cell is neutral, with one guest, and the sheet free-standing, with no substrate, metal film or field. Energies are static, with no zero-point or thermal terms, and with collinear spin and no spin–orbit coupling.", "search": "The learned potential PET-MAD-S 1.6 proposed the structures: it dropped the atom on up to ten spots of each face (or of one, where they're alike) and put it at 16 random places in the sheet, all within 2.3 Å of the defect's middle, and relaxed 14 ways through, of which 3 had their minima relaxed in DFT. The minima and tops given here were then relaxed in r²SCAN+rVV10, with every atom free and the cell fixed, the tops by a climbing elastic band. The atom was also dropped into the widest channel in r²SCAN+rVV10 itself. The path is the lowest over all those hops, which may be joined through copies by symmetry. Hops that looked far lower than the highest weren't climbed. No path was tried on which the atom stays behind in place of one of the sheet's, so a lower route may exist.", "lab_check": "The barriers are unchecked, as we found no measured one for a metal's passage through a known opening. Against related measurements, mostly on supported sheets or bulk crystals, r²SCAN+rVV10 missed two of our marks. Taking a top under the free atom's energy plus 0.3 eV as passable, it gave 4 of 5 reported outcomes (3 of them inferred with DFT's help), but not the only one that was blocked, Au at bilayer silica. For K on graphene it gave a binding 46% (0.46 eV) stronger, and a height just over 7% lower, than those on graphite, against marks of 25% and 7%. It met our marks on 6 bond lengths in graphene's holes (1.2% off on average; 4 are EXAFS fits of N-doped carbon powders) and on adatoms' sites and magnetism (5 of 6 right, but not Co's site).", "known_errors": "The search can miss a lower path or minimum. A second one, with other random starts and twice the effort, moved 5 of 58 random cases' barriers by over 0.1 eV: one down by 0.4 eV (53%), and four up by 8 to 14%. Another learned potential led DFT to a barrier over 0.1 eV lower in 2 of 27 (by 4 to 5%), and to such a deeper minimum in 1 of 28 (by 7% of its binding). Cells about twice as large moved 10 barriers by 0.05 eV on average (1.5% of their mean, but 45% of the smallest), and their binding energies by up to 7%, though the cases that depend most on the k-mesh weren't among them. In 4 cases VASP, on the same structures, differed by up to 0.02 eV in the barrier (at most 8%) and up to 0.13 eV in the binding energy (29% of that one).", "definitions": "A minimum counts if the guest has pulled none of the sheet's atoms from its place and lies within 3.1 Å of the defect's axis, or else only where no other was found. A landing is the lowest such one that an atom dropped from that side relaxed into, which can lie within the sheet, or at which the proposed paths stopped at over 2.1 Å from the middle on that side, if the way from there has the same top. A barrier is the path's top over that landing, so it leaves out the energy to get away again afterwards. The binding energy is the free atom's and the empty sheet's, less that of the deepest minimum that counts, which needn't lie on the path. A height is over the sheet's middle plane, as that lies about the atom. The solid metal is fcc Rh.", "empty_sheet": {"cell": "W27S52", "unstrained_lattice_constant_A": 3.17, "faces_are_alike": false, "widest_straight_channel_radius_to_the_nuclei_A": 1.66, "cell_moment_muB": {"r²SCAN+rVV10": 0.0, "HSE06+rVV10": 0.0, "rev-vdW-DF2": 0.0, "RPBE": 0.0}, "highest_filled_and_lowest_empty_level_from_the_upper_vacuum_eV": {"r²SCAN+rVV10": [-5.89, -4.6], "HSE06+rVV10": [-6.15, -4.44]}, "about": "This is the lowest form that was found from starts near the plain cut. One whose atoms have hopped to other sites could be lower.", "largest_move_as_the_opening_relaxed_A": 0.27}, "free_atom_moment_muB": {"r²SCAN+rVV10": 3.0, "HSE06+rVV10": 3.0, "rev-vdW-DF2": 3.0, "RPBE": 3.0}, "energies": {"barrier_from_above_eV": {"r²SCAN+rVV10": 3.9, "HSE06+rVV10": 3.95, "rev-vdW-DF2": 3.83, "RPBE": 4.22}, "barrier_from_below_eV": {"r²SCAN+rVV10": 1.9, "HSE06+rVV10": 1.88, "rev-vdW-DF2": 1.9, "RPBE": 2.41}, "binding_energy_eV": {"r²SCAN+rVV10": 4.95, "HSE06+rVV10": 4.69, "rev-vdW-DF2": 5.21, "RPBE": 4.15}, "top_over_the_free_atom_eV": {"r²SCAN+rVV10": -1.06, "HSE06+rVV10": -0.74, "rev-vdW-DF2": -1.38, "RPBE": 0.07}, "deepest_minimum_over_the_solid_metal_eV": {"r²SCAN+rVV10": 0.83}, "top_over_the_solid_metal_eV": {"r²SCAN+rVV10": 4.73}, "deepest_minimum_over_an_adatom_on_the_perfect_sheet_eV": {"r²SCAN+rVV10": -2.28, "HSE06+rVV10": -2.31, "rev-vdW-DF2": -2.22, "RPBE": -2.1}, "top_over_an_adatom_on_the_perfect_sheet_eV": {"r²SCAN+rVV10": 1.62, "HSE06+rVV10": 1.65, "rev-vdW-DF2": 1.62, "RPBE": 2.12}}, "agreement": {"barrier_from_above": "The 4 functionals span 0.39 eV (10% of r²SCAN+rVV10's value), and agree on the sign.", "binding_energy": "The 4 functionals span 1.06 eV (21% of r²SCAN+rVV10's value), and agree on the sign.", "top_over_the_free_atom": "The 4 functionals span 1.45 eV (137% of r²SCAN+rVV10's value), and differ in sign."}, "rates": {"about": "log₁₀ of the passages a second of an atom at the upper landing, by Arrhenius's law with an assumed, and not calculated, attempt frequency of 10¹³ per second. It leaves out getting away on the far side, and the atom's leaving by easier ways.", "at_100_C": {"r²SCAN+rVV10": -39.7, "HSE06+rVV10": -40.3, "rev-vdW-DF2": -38.7, "RPBE": -44.0, "spread_in_decades": 5.3}, "at_400_C": {"r²SCAN+rVV10": -16.2, "HSE06+rVV10": -16.6, "rev-vdW-DF2": -15.7, "RPBE": -18.6, "spread_in_decades": 2.9}}, "landing_from_above": {"height_A": 1.89, "nearest_neighbours_A": {"W": [2.51, 2.6, 2.75]}, "guest_hirshfeld_moment_muB": 0.75, "guest_bader_charge_e": -0.16, "largest_move_of_a_sheet_atom_A": 0.08, "cell_moment_muB": {"r²SCAN+rVV10": 1.0, "HSE06+rVV10": 1.0, "rev-vdW-DF2": 1.0, "RPBE": 1.0}, "highest_filled_and_lowest_empty_level_from_the_upper_vacuum_eV": {"r²SCAN+rVV10": [-5.52, -4.95], "HSE06+rVV10": [-5.88, -4.35]}}, "landing_from_below": {"height_A": -2.74, "nearest_neighbours_A": {"S": [2.25, 2.25, 2.29], "W": [2.72]}, "guest_hirshfeld_moment_muB": 0.72, "guest_bader_charge_e": 0.27, "largest_move_of_a_sheet_atom_A": 0.15, "cell_moment_muB": {"r²SCAN+rVV10": 1.0, "HSE06+rVV10": 1.0, "rev-vdW-DF2": 1.0, "RPBE": 1.0}, "highest_filled_and_lowest_empty_level_from_the_upper_vacuum_eV": {"r²SCAN+rVV10": [-5.65, -5.13], "HSE06+rVV10": [-5.92, -4.71]}}, "top_of_the_path": {"height_A": 0.19, "nearest_neighbours_A": {"S": [2.25, 2.42, 2.52], "W": [2.34, 2.44, 2.73, 2.88]}, "guest_hirshfeld_moment_muB": 0.16, "guest_bader_charge_e": -0.23, "sheet_bonds_opened": ["S–W from 2.37 to 3.78 Å"], "sheet_bonds_made": ["S–W from 3.99 to 2.64 Å"], "largest_move_of_a_sheet_atom_A": 1.4, "cell_moment_muB": {"r²SCAN+rVV10": 1.0, "HSE06+rVV10": 1.0, "rev-vdW-DF2": 1.0, "RPBE": 1.0}, "highest_filled_and_lowest_empty_level_from_the_upper_vacuum_eV": {"r²SCAN+rVV10": [-5.36, -4.96], "HSE06+rVV10": [-5.64, -4.81]}, "energy_of_bending_the_sheet_alone_eV": 5.07}, "path": {"about": "From above to below, in r²SCAN+rVV10, without the finer mesh. Energies count from the landing from above, and the images' include the smearing's entropy.", "steps": [{"minimum_eV": 0.0, "height_A": 1.89, "nearest_neighbours_A": {"W": [2.51, 2.6, 2.75]}}, {"hop": "climbed", "top_eV": 3.87, "images_height_A": [1.89, 1.59, 1.1, 0.73, 0.19, -0.28, -0.73, -1.06], "images_eV": [0.0, 0.51, 2.94, 3.3, 3.87, 3.46, 3.35, 3.29], "images_cell_moment_muB": [1.0, 1.0, 1.0, 1.0, 1.0, 1.0, 1.0, 1.0]}, {"minimum_eV": 3.29, "height_A": -1.06, "nearest_neighbours_A": {"S": [2.22, 2.25, 2.48], "W": [2.27, 2.74, 2.94, 3.15]}}, {"hop": "climbed", "top_eV": 3.66, "images_height_A": [-1.06, -1.27, -1.59, -1.92, -2.26, -2.57, -2.73], "images_eV": [3.29, 3.36, 3.51, 3.66, 3.42, 2.48, 2.22], "images_cell_moment_muB": [1.0, 1.0, 1.0, 1.0, 1.0, 1.0, 1.0]}, {"minimum_eV": 2.22, "height_A": -2.73, "nearest_neighbours_A": {"S": [2.24, 2.28, 2.28], "W": [2.67]}}, {"hop": "climbed", "top_eV": 3.03, "images_height_A": [-2.73, -2.97, -3.17, -3.13, -3.08, -2.91, -2.74], "images_eV": [2.22, 2.68, 3.03, 2.95, 2.88, 2.41, 1.99], "images_cell_moment_muB": [1.0, 1.0, 1.0, 1.0, 1.0, 1.0, 1.0]}, {"minimum_eV": 1.99, "height_A": -2.74, "nearest_neighbours_A": {"S": [2.25, 2.25, 2.29], "W": [2.72]}}], "crosses_this_far_from_the_axis_A": 1.5, "higher_paths_tops_eV": [4.19, 4.19]}, "structures": {"about": "Cartesian positions in Å, from r²SCAN+rVV10, of the guest and of 24 of the sheet's atoms about its way.", "cell": [[14.265, 8.236, 0.0], [-14.265, 8.236, 0.0], [0.0, 0.0, 17.0]], "empty": ["W 2.26 -0.50 -0.12", "S 3.82 -1.36 1.51", "S 3.96 -1.36 -1.60", "S -3.84 1.38 1.53", "S -3.96 1.39 -1.59", "W -0.72 -0.42 -0.20", "S 0.77 -1.39 -1.75", "W -2.30 2.25 -0.09", "S -0.82 1.36 -1.75", "S -2.33 4.03 1.52", "S -2.40 4.11 -1.60", "W 0.70 2.21 -0.12", "S 2.15 1.24 1.50", "S 2.37 1.37 -1.62", "W -0.79 5.00 -0.03", "S 0.73 3.99 1.51", "S 0.80 4.10 -1.60", "W -2.32 -3.15 -0.02", "S -0.73 -4.01 1.53", "S -0.77 -4.12 -1.59", "W 0.80 -3.12 -0.10", "W -3.89 -0.43 -0.02", "S -2.17 -1.25 1.49", "S -2.35 -1.36 -1.65"], "landing_from_above": ["Rh -0.63 1.07 1.75", "W 2.29 -0.53 -0.14", "S 3.83 -1.38 1.50", "S 3.98 -1.36 -1.62", "S -3.88 1.38 1.55", "S -3.97 1.39 -1.58", "W -0.68 -0.48 -0.23", "S 0.82 -1.41 -1.81", "W -2.34 2.26 -0.06", "S -0.82 1.36 -1.72", "S -2.34 4.05 1.54", "S -2.39 4.12 -1.58", "W 0.74 2.23 -0.14", "S 2.15 1.21 1.50", "S 2.40 1.36 -1.64", "W -0.80 5.02 -0.02", "S 0.74 4.01 1.51", "S 0.79 4.14 -1.61", "W -2.32 -3.15 -0.02", "S -0.71 -4.00 1.52", "S -0.79 -4.13 -1.60", "W 0.81 -3.12 -0.13", "W -3.91 -0.43 -0.01", "S -2.17 -1.22 1.50", "S -2.38 -1.38 -1.65"], "landing_from_below": ["Rh 0.86 2.32 -2.89", "W 2.29 -0.52 -0.15", "S 3.82 -1.36 1.51", "S 3.99 -1.38 -1.60", "S -3.84 1.38 1.54", "S -3.98 1.40 -1.58", "W -0.72 -0.41 -0.23", "S 0.78 -1.40 -1.77", "W -2.32 2.27 -0.10", "S -0.90 1.34 -1.81", "S -2.33 4.04 1.53", "S -2.42 4.13 -1.61", "W 0.70 2.17 -0.18", "S 2.14 1.24 1.45", "S 2.48 1.30 -1.70", "W -0.83 5.00 -0.04", "S 0.72 3.94 1.45", "S 0.79 4.23 -1.69", "W -2.32 -3.15 -0.01", "S -0.72 -4.00 1.54", "S -0.78 -4.12 -1.58", "W 0.80 -3.11 -0.10", "W -3.89 -0.42 -0.02", "S -2.15 -1.24 1.48", "S -2.37 -1.37 -1.65"], "top_of_the_path": ["Rh -1.45 0.46 0.28", "W 2.33 -0.56 -0.13", "S 3.86 -1.44 1.47", "S 3.99 -1.37 -1.65", "S -3.91 1.52 1.51", "S -4.04 1.40 -1.60", "W -0.21 -1.51 0.50", "S 0.81 -1.54 -1.64", "W -2.50 2.61 -0.19", "S -0.89 1.56 -1.60", "S -2.41 4.22 1.52", "S -2.45 4.37 -1.72", "W 0.71 2.33 -0.10", "S 2.16 1.24 1.49", "S 2.32 1.36 -1.59", "W -0.83 5.09 -0.05", "S 0.69 4.07 1.53", "S 0.80 4.17 -1.61", "W -2.40 -3.22 0.08", "S -0.60 -3.91 1.54", "S -0.87 -4.18 -1.65", "W 1.01 -3.49 -0.30", "W -4.02 -0.42 0.10", "S -2.40 -1.31 1.81", "S -2.21 -1.27 -1.23"]}, "run_times": ["relaxation with r²SCAN+rVV10 in our DFT code (3 atoms): 5 s on 8 vCPUs (AMD EPYC).", "starting structures, relaxed by the learned potential PET-MAD-S 1.6 (79 atoms): 59 s on 4 vCPUs (AMD EPYC).", "r²SCAN+rVV10 relaxations in our DFT code, with searches for lower electronic states, 32 runs (79 to 80 atoms): 67 to 830 s each on 16 vCPUs (AMD EPYC, Intel Xeon).", "a search for resting places and paths, by the learned potential PET-MAD-S 1.6 (80 atoms): 2,112 s on 8 vCPUs (AMD EPYC).", "r²SCAN+rVV10 climbing elastic band in our DFT code, with a search for lower electronic states at its top, 10 runs (80 atoms): 557 to 2,238 s each on 16 vCPUs (AMD EPYC, Intel Xeon).", "single points in our DFT code, with searches for lower electronic states, by r²SCAN+rVV10, rev-vdW-DF2, RPBE, 5 runs (1 to 80 atoms): 60 to 730 s each on 16 vCPUs (AMD EPYC, Intel Xeon).", "HSE06+rVV10 single point in our DFT code, started from r²SCAN+rVV10's, with searches for lower electronic states, 5 runs (1 to 80 atoms): 14 to 53 s each on one H200.", "single points in our DFT code, with searches for lower electronic states, by r²SCAN+rVV10 (79 atoms): 257 s on 16 vCPUs (AMD EPYC).", "r²SCAN+rVV10 relaxation of the solid metal in our DFT code (1 atoms): 10 s on 8 vCPUs (AMD EPYC)."]}